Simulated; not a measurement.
{"formula": "CaLaPdAu", "space_group": "Amm2", "property": "surface energy and work function", "of": {"face": "(0 1 1)", "terminations": ["Ca, with Pd at 1.04 Å beneath it as cut", "La, with Au at 1.06 Å beneath it as cut"]}, "method": {"name": "r²SCAN on a slab", "program": "dft", "known_error": "In our r²SCAN tests, work functions were 0.2 eV too low on average and up to 0.7 (37 faces of 16 crystals), and five elements' mean surface energies within 21% of measurement; compounds' are untested."}, "notes": ["The surface stress is rough: in our test on one face of a metal, it went from 0.8 to 1.9 N/m with the mesh and the thickness.", "The slab's two sides differ, so its energy and stress are their means, and any pair of numbers is in the order of the terminations.", "The slab is bare and stoichiometric. A learned potential (PET-OMat) chose its cut and starting positions, from which r²SCAN relaxed it, with its middle held. A reconstruction may have been missed, and no other thickness was tried.", "The values leave out spin–orbit coupling."], "values": {"mean_surface_energy_J_per_m2": 0.98, "work_function_eV": [2.49, 2.36], "mean_tensile_surface_stress_averaged_over_directions_N_per_m": 1.1, "outer_atoms_move_out_from_slab_middle_A": [{"Ca": -0.13}, {"La": -0.2}]}, "structure": {"cell": {"a": 4.5, "b": 4.017, "c": 11.274}, "sites": [["Ca", "2a", 0, 0, 0], ["La", "2b", 0.5, 0, 0.2746], ["Pd", "2a", 0, 0, 0.7241], ["Au", "2b", 0.5, 0, 0.5561]], "relaxed_in": "r²SCAN", "starting_structure": "a calculated one from the Alexandria database", "slab": {"atoms": 16, "thickness_A": 15.1, "surface_cell": {"a": 4.5, "b": 5.98, "gamma": 90.0}}}, "ground_state": {"method": "r²SCAN", "program": "dft", "energy_above_hull_meV_per_atom": 3, "magnetic_order": "none"}, "notes_on_the_results": {"notes": ["The cut breaks 7.4 Ca–Au (3.08 Å), 7.4 La–Pd (3.07 Å), 3.7 Ca–Pd (3.23 Å), 3.7 La–Au (3.18 Å) and 3.7 La–La (4.02 Å) bonds per nm², for the two new faces together.", "Another cut of this face gives 1.0 J/m², as the mean of its two sides."]}, "run_times": {"this_property": ["The learned potential PET-OMat, first guess at the structure, which DFT may not use (4 atoms): 8 s on 4 vCPUs (AMD EPYC).", "The learned potential PET-OMat, screening and relaxations of candidate slabs, 3 runs (at most 112 atoms): from 34 s (1 face) to 2.0 min (13 faces) on 16 vCPUs (AMD EPYC), summing to 3.3 min.", "r²SCAN relaxation in a fixed cell, 5 runs (cell with vacuum): from 21 s (12 atoms, 81 k-points, 4 steps) to 3.0 min (32 atoms, 36 k-points, 5 steps) on 16 vCPUs (Intel Xeon), summing to 7.6 min.", "r²SCAN single point, 7 runs: from 39 s (8 atoms, 1,050 k-points) to 2.1 min (32 atoms, 65 k-points, cell with vacuum) on 16 vCPUs (Intel Xeon), summing to 8.0 min.", "r²SCAN single point, 3 runs (4 atoms): from 63 s (2,940 k-points) to 92 s (2,340 k-points) on 4 vCPUs (Intel Xeon), summing to 4.0 min.", "Together these used 5.3 vCPU-hours.", "These runs were for 5 cuts of its faces together."]}}